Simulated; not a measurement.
{"formula": "Sr2Ag3Ga", "space_group": "Fmmm", "property": "orbital make-up of the electronic states", "method": {"name": "r²SCAN, with Löwdin's projections of the states", "program": "our DFT code", "known_error": "In our tests on 61 crystals, our DFT code and VASP agreed within 0.05 eV on a centre and 1 point on a share nine times in ten, but another choice of orbitals often changes a share by 10 to 60% of itself, and typically moves a centre by 0.1 eV, or by 0.3 for an early metal's d and 0.7 for a metal's p."}, "notes": ["Our DFT code projects the states on free atoms' orbitals, made orthogonal by Löwdin's method, and our own script averages over energy, so counts and shares are approximate.", "A shell's centre is the mean energy of the middle 80% of its filled states, over all its element's atoms, and its marks are the means around their 10% and 90% points. Its count includes its share of the bonds, so a formally empty shell has one too.", "Energies are from the Fermi level, and states are counted down to −12 eV, or −17 for Ga 4s and Ga 4p. A shell may have gaps between its marks, so its centre is a mean and needn't be a level. Weight in a distant band can pull a mark far out, and the centre too.", "Densities of states are of both spins, and are converged to about 5%, except beside narrow peaks and in dips. Those at the Fermi level are averaged over about 0.1 eV, so beside a steep edge they take in its tail.", "The rest of the states lies in shells that aren't named, such as most elements' outer s, or in no orbital, as between the atoms. Most metals' empty p shells aren't projected on, so their neighbours' counts and shares take in part of that weight.", "The empty d shell of Sr is projected on for the shares, and not for the counts.", "The d shell of Sr is wide enough to take in part of the neighbours' states, so its weight at the Fermi level can be too high."], "values": {"filled_shells": {"Ag 4d": {"electrons_per_atom": 9.9, "centre_eV": -4.96, "lower_mark_eV": -5.6, "upper_mark_eV": -4.2}, "Ga 4s": {"electrons_per_atom": 1.6, "centre_eV": -6.11, "lower_mark_eV": -7.4, "upper_mark_eV": -1.9}, "Ga 4p": {"electrons_per_atom": 2.9, "centre_eV": -1.71, "lower_mark_eV": -4.7, "upper_mark_eV": -0.2}}, "states_at_the_fermi_level_per_eV_per_atom": 0.73, "mean_states_per_eV_per_atom_in_ranges_from_the_fermi_level": {"−1.5 to 0 eV": 0.39, "−0.3 to 0 eV": 0.59, "0 to 0.3 eV": 0.72, "0 to 1.5 eV": 0.57}, "shares_at_the_fermi_level_percent": {"Ga 4p": 41, "Sr 4d": 32, "Ag 4d": 4, "Ga 4s": 1, "the rest": 22}, "states_at_the_fermi_level_per_eV_per_atom_of_its_element": {"Sr 4d": 0.69, "Ag 4d": 0.06, "Ga 4s": 0.055, "Ga 4p": 1.78}}, "structure": {"cell": {"a": 8.44, "b": 9.299, "c": 16.215}, "sites": [["Sr", "8f", 0.25, 0.25, 0.25], ["Sr", "8g", 0.2458, 0, 0], ["Ag", "8i", 0, 0, 0.1712], ["Ag", "16m", 0, 0.242, 0.4146], ["Ga", "8i", 0, 0, 0.3329]], "relaxed_in": "r²SCAN", "starting_structure": "a calculated one from the Alexandria database"}, "ground_state": {"method": "r²SCAN", "program": "our DFT code", "energy_above_hull_meV_per_atom": 60, "magnetic_order": "none"}, "notes_on_the_results": {"notes": ["Within 1.5 eV of the Fermi level the density of states, per eV and atom and averaged over about 0.1 eV, is highest (0.79) at +0.10 eV. It stays above half of that from −0.68 to +0.33 eV. Within 1.5 eV of the Fermi level it is lowest (0.26) at +0.50 eV.", "The remaining notes are on the crystal's structure and ground state.", "Another structure of this formula, one from Alexandria in space group Pmm2, lies 10 meV per atom below the crystal."]}, "run_times": {"this_property": ["Our DFT code, r²SCAN single point with density of states, 2 runs (12 atoms, 6×6×6 k-mesh, 11×11×11 k-mesh for the density of states): 90 to 96 s each on 16 vCPUs (Intel Xeon).", "Of these, the runs added for the analysis of the shells (methods run: r²SCAN) used 24 vCPU-minutes.", "Of these, the runs added for the analysis of the Fermi level (methods run: r²SCAN) used 26 vCPU-minutes.", "A calculation may also rest on runs that weren't added for it."]}}